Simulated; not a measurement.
{"formula": "MgPd2Pt", "space_group": "Fm-3m", "property": "optical response and colour of a metal", "method": {"name": "r²SCAN", "program": "dft", "known_error": "In our tests on 21 metals, its reflectance near 633 nm missed the measured one by 4 percentage points in the median, but by 19 to 28 in copper, TiN and AuAl₂, and in an earlier test by 38 in VN."}, "notes": ["The spectrum is that of independent particles, without local fields or spin–orbit coupling. The free electrons' damping isn't calculated, but taken as 0.1 eV. The transitions between bands are smeared by 0.1 eV, and their lifetimes, which would smooth peaks and dips, are left out.", "A reflectance is a flat surface's at normal incidence, and the colour is that of its mirror reflection in daylight. They and ε are means over polarisations. The film is free-standing and has that mean ε, and the sunlight is AM1.5G. The sphere is far smaller than the wavelength, and a value for a range is a mean over photon energy.", "The lowest plasmon is taken as the first energy at which ε₁ rises through zero with an ε₂ under 2, or under 5 if that zero is sharp."], "structure": {"cell": {"a": 6.274}, "sites": [["Mg", "4a", 0, 0, 0], ["Pd", "8c", 0.25, 0.25, 0.25], ["Pt", "4b", 0.5, 0.5, 0.5]], "relaxed_in": "r²SCAN", "starting_structure": "a calculated one from the Alexandria database"}, "values": {"unscreened_plasma_energy_of_free_electrons_eV": 2.59, "lowest_plasmon_eV": null, "interband_onset_eV": null, "reflectance_percent": {"450 nm": 55, "550 nm": 61, "633 nm": 54, "650 nm": 54}, "permittivity_at_633_nm": {"ε1": 2.5, "ε2": 23}, "interband_ε2": {"0.5 eV": 104, "0.75 eV": 54, "1 eV": 37, "1.25 eV": 22, "1.5 eV": 19, "2 eV": 24, "3 eV": 12, "5 eV": 6.5}, "colour_CIELAB": {"L*": 81, "a*": -5, "b*": 3, "C*": 6}, "sunlight_absorbed_by_an_opaque_piece_percent": 40, "daylight_through_a_10_nm_film_percent": 19, "absorption_of_a_small_sphere_in_water_um2_per_um3": {"400 to 700 nm": 16, "700 to 1350 nm": 6.0}, "mean_interband_ε2_from_800_to_2500_nm": 41}, "ground_state": {"method": "r²SCAN", "program": "dft", "energy_above_hull_meV_per_atom": 97, "magnetic_order": "none"}, "notes_on_the_results": {"notes": ["The mean ε₁ first rises through zero at 1.50 eV, but with an ε₂ of 19 that is too damped to count as a plasmon. The mean ε has no plasmon up to 24 eV.", "Up to 8 eV, the mean ε₂ of the transitions between bands has local peaks of 25 at 2.1 eV and 3.0 at 7.4 eV. It is already over 1 at 0.3 eV, the lowest energy that is looked at, so no onset is given.", "The absorption of a small sphere of it in water has no strong, clear peak between 0.5 and 5 eV, but rises to 73 μm² per μm³ by 5 eV. The sphere's plasmon needs ε₁ near −3.5 and a small ε₂.", "The remaining notes are on the crystal's structure and ground state.", "Another structure of this formula, one from OQMD in space group P4/mmm, lies 94 meV per atom below the crystal."]}, "run_times": {"this_property": ["r²SCAN single point with independent-particle optics (4 atoms, 1,024 k-points, 67 bands, k·p interpolation between the k-points): 29 s on 4 vCPUs (Intel Xeon)."]}}